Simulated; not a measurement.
{"material": "Hf0.75Zr0.25O2 with Sr on 6.25% of the cation sites and compensating vacancies on 3.12% of the O sites, stress-free", "wanted": "its permittivity, stiffness and piezoelectric constants", "series": ["Fluorite oxides with 2 Sr on cation sites and 2 anion vacancies, in a cell of 32 formula units, stress-free: the host changes", "Hf0.75Zr0.25O2 with n Sr on cation sites and n anion vacancies, in a cell of 32 formula units, stress-free: the number n changes", "Hf0.75Zr0.25O2 with 2 X on cation sites and 2 anion vacancies, in a cell of 32 formula units, stress-free: the element X changes"], "method": "Plane-wave PAW DFT in our DFT code, at 0 K, in a neutral periodic cell of 32 formula units, Hf23Zr7Sr2O62, with a smooth cutoff centred at 570 eV (510 in HSE06). Structures were searched with the learned potential PET-MAD, and relaxed on the forces of r²SCAN+rVV10. The cations are in one fixed quasi-random arrangement. Vacancies and guest anions are on the lowest sites that a search of each stress-free phase found. The search for the tetragonal phase leans against forms in which Hf and Zr lose their eighth bond, so such a form can lie lower. The cell's edges are relaxed and its angles held, but for the monoclinic one. Values in r²SCAN, PBEsol, LDA and HSE06 are each relaxed again in that functional, on its own lattice. Gaps are between the last filled and the first empty level on four k-points that include Γ, after a search for lower electronic states. Optical permittivities and Born charges are by perturbation theory, on k-points that our DFT code refines. The ions' harmonic response, the stiffness and the Berry phases are by finite differences on the k-point (¼, ¼, ¼), and in HSE06 on those four points.", "definitions": "Permittivities are relative and at fixed strain, stiffnesses are at fixed field, and piezoelectric constants are the proper ones. All are those of one domain, with no part from moving walls, hopping defects or a change of phase. Axes 1, 2 and 3 are x, y and z, which lie along or near each cell's a, b and c. In the polar phase a is the long axis, and c points along the polarisation as counted from the fluorite structure. The tetragonal phase has a cell like the fluorite's, and its fourfold axis is that of its largest shift, which is usually a. d33f is along c, with the plane across it clamped. A mean is a third of the trace. The effective polar frequency is that at which one vibration with all the Born charges' strength would give the ions' part of the permittivity. The shifts are means along axis 3, for a field or a strain along it, and linearity is tested only there. Coordinations are Hoppe's effective ones.", "known_errors": ["Mean errors of r²SCAN+rVV10 against measurements at room temperature, with marks that were set beforehand: monoclinic and polar fluorites' static permittivity, 17% on 4 values (mark 25%); bulk yttria-stabilised zirconia's static permittivity, 21% on 4 values (mark 20%) and 44% on 1 change with doping, which misses; doped tetragonal and cubic films' static permittivity, 41% on 6 values (mark 25%), which misses; yttria-stabilised zirconia's optical permittivity, 9% on 1 value (mark 10%).", "For HfO2 and its alloys alone, the sizes were off by these amounts: static permittivity −31 to +145% (8 values).", "For ZrO2 and its alloys alone, the sizes were off by these amounts: static permittivity −11 to +27% (6 values); optical permittivity +9% (1 value).", "Laboratories differ by up to about half on these permittivities. Stiffnesses, piezoelectric constants, strained films and uncompensated vacancies weren't checked against measurements.", "Against denser k-meshes, in one or two doped cells, the semilocal permittivities, stiffnesses and e33 moved by 0.2% at most, and the shears' e by under 2%, but the one k-point splits tetragonal HfO2's two equal principal values by up to 6%.", "In 16 polar cells VASP, along our DFT code's patterns of shifts, differed on average by 2.9% in the ions' part of ε33, 3.7% in e33 and 0.6% in C33.", "In 3 doped hafnias, the standard deviation between two or three quasi-random arrangements was 0 to 2% in the monoclinic phase's mean static permittivity, 1 to 5% in the polar one's, 18 to 39% in the tetragonal one's and 7 to 43% in e33.", "In 5 doped zirconias, the standard deviation between two or three quasi-random arrangements was 0 to 1% in the monoclinic phase's mean static permittivity, 1 to 10% in the polar one's, 2 to 7% in the tetragonal one's and 3 to 32% in e33."], "doubts": ["Some of these results are doubtful; see the notes after them."], "phases": {"polar orthorhombic (Pca2₁)": {"mean_static_permittivity": {"r²SCAN+rVV10": 22.0, "r²SCAN": 22.8, "PBEsol": 23.3, "LDA": 22.0, "HSE06": 22.2}, "static_permittivity_11_22_33": {"r²SCAN+rVV10": [20.0, 22.3, 23.6], "r²SCAN": [20.8, 23.2, 24.3], "PBEsol": [21.3, 24.1, 24.6], "LDA": [19.9, 22.7, 23.2], "HSE06": [20.4, 22.3, 23.8]}, "mean_optical_permittivity": {"r²SCAN+rVV10": 4.69, "r²SCAN": 4.67, "PBEsol": 5.1, "LDA": 5.11, "HSE06": 4.37}, "e33_C_per_m2": {"r²SCAN+rVV10": -1.46, "r²SCAN": -1.28, "PBEsol": -1.34, "LDA": -1.55, "HSE06": -1.22}, "e31_C_per_m2": {"r²SCAN+rVV10": -1.26, "r²SCAN": -1.47, "PBEsol": -1.21, "LDA": -0.93, "HSE06": -1.51}, "e32_C_per_m2": {"r²SCAN+rVV10": -1.73, "r²SCAN": -1.7, "PBEsol": -1.63, "LDA": -1.62, "HSE06": -1.65}, "e15_C_per_m2": {"r²SCAN+rVV10": -0.26, "r²SCAN": -0.35, "PBEsol": -0.25, "LDA": -0.15, "HSE06": -0.41}, "e24_C_per_m2": {"r²SCAN+rVV10": 0.51, "r²SCAN": 0.49, "PBEsol": 0.54, "LDA": 0.57, "HSE06": 0.42}, "d33_pm_per_V": {"r²SCAN+rVV10": -2.6, "r²SCAN": -1.8, "PBEsol": -2.3, "LDA": -3.2, "HSE06": -1.6}, "d31_pm_per_V": {"r²SCAN+rVV10": -1.3, "r²SCAN": -2.4, "PBEsol": -1.4, "LDA": 0.0, "HSE06": -2.8}, "d32_pm_per_V": {"r²SCAN+rVV10": -3.6, "r²SCAN": -3.3, "PBEsol": -3.5, "LDA": -3.5, "HSE06": -3.1}, "d15_pm_per_V": {"r²SCAN+rVV10": -3.2, "r²SCAN": -4.7, "PBEsol": -3.4, "LDA": -1.8, "HSE06": -5.7}, "d24_pm_per_V": {"r²SCAN+rVV10": 5.5, "r²SCAN": 5.5, "PBEsol": 6.4, "LDA": 6.4, "HSE06": 4.6}, "d33f_pm_per_V": {"r²SCAN+rVV10": -4.14, "r²SCAN": -3.61, "PBEsol": -3.94, "LDA": -4.38, "HSE06": -3.37}, "C11_C22_C33_GPa": {"r²SCAN+rVV10": [364, 353, 357], "r²SCAN": [344, 354, 360], "PBEsol": [346, 342, 345], "LDA": [379, 358, 357], "HSE06": [337, 363, 369]}, "C23_C13_C12_GPa": {"r²SCAN+rVV10": [116, 113, 141], "r²SCAN": [116, 106, 132], "PBEsol": [115, 112, 137], "LDA": [122, 128, 154], "HSE06": [118, 102, 129]}, "C44_C55_C66_GPa": {"r²SCAN+rVV10": [90, 81, 110], "r²SCAN": [88, 75, 105], "PBEsol": [83, 75, 103], "LDA": [88, 83, 112], "HSE06": [89, 72, 103]}, "Hill_bulk_and_shear_moduli_GPa": {"r²SCAN+rVV10": [201, 102], "r²SCAN": [196, 99], "PBEsol": [195, 95], "LDA": [211, 101], "HSE06": [196, 99]}, "gap_eV": {"r²SCAN+rVV10": 3.98, "r²SCAN": 4.02, "PBEsol": 3.52, "LDA": 3.48, "HSE06": 5.13}, "lattice_constants_A": {"r²SCAN+rVV10": [5.266, 5.031, 5.102], "r²SCAN": [5.282, 5.045, 5.118], "PBEsol": [5.26, 5.031, 5.099], "LDA": [5.213, 4.99, 5.054], "HSE06": [5.277, 5.048, 5.117]}, "what_explains_them_in_r²SCAN+rVV10": {"volume_per_cation_site_A3": 33.8, "density_g_per_cm3": 9.076, "by_element": {"Sr": {"coordination": 6.1, "bond_A": 2.449, "bader_charge_e": 1.59, "mean_born_charge_e": 2.64, "shift_against_O_pm_per_MV_per_cm": 0.75, "shift_against_O_pm_per_percent_of_strain": -2.22}, "Hf": {"coordination": 6.6, "bond_A": 2.127, "bader_charge_e": 2.72, "mean_born_charge_e": 5.16, "shift_against_O_pm_per_MV_per_cm": 0.8, "shift_against_O_pm_per_percent_of_strain": -1.0}, "Zr": {"coordination": 6.3, "bond_A": 2.129, "bader_charge_e": 2.67, "mean_born_charge_e": 5.23, "shift_against_O_pm_per_MV_per_cm": 0.87, "shift_against_O_pm_per_percent_of_strain": -1.23}, "O": {"coordination": 3.3, "bond_A": 2.13, "bader_charge_e": -1.36, "mean_born_charge_e": -2.59}}, "anions'_mean_polar_shift_A": 0.28, "vacancies'_and_guest_anions'_sites": [{"what": "anion vacancy", "bonded_sites": ["Hf", "Hf", "Sr"], "nearest_dopant_A": 2.0, "nearest_vacancy_A": 6.9}, {"what": "anion vacancy", "bonded_sites": ["Hf", "Sr", "Zr"], "nearest_dopant_A": 2.0, "nearest_vacancy_A": 6.9}], "effective_polar_frequency_per_cm": 299, "ions'_part_of_the_permittivity_33": {"linear": 19.0, "between fields of ±1 MV/cm": 19.0}, "with_the_ions_clamped": {"e33_C_per_m2": 0.53, "C33_GPa": 419}, "ions'_part_of_e33_C_per_m2": {"linear": -1.99, "between strains of ±0.5%": -1.99}}}, "tetragonal (P4₂/nmc)": {"mean_static_permittivity": {"r²SCAN+rVV10": 28.5, "r²SCAN": 30.2, "PBEsol": 31.5, "LDA": 39.7, "HSE06": 28.7}, "static_permittivity's_principal_values": {"r²SCAN+rVV10": [26.0, 27.2, 32.2], "r²SCAN": [28.3, 29.6, 32.9], "PBEsol": [27.3, 29.2, 37.8], "LDA": [27.3, 34.0, 57.8], "HSE06": [26.7, 28.3, 31.2]}, "mean_optical_permittivity": {"r²SCAN+rVV10": 4.71, "r²SCAN": 4.68, "PBEsol": 5.11, "LDA": 5.13, "HSE06": 4.39}, "Hill_bulk_and_shear_moduli_GPa": {"r²SCAN+rVV10": [210, 78]}, "gap_eV": {"r²SCAN+rVV10": 4.5, "r²SCAN": 4.52, "PBEsol": 4.0, "LDA": 4.03, "HSE06": 5.68}, "lattice_constants_A": {"r²SCAN+rVV10": [5.154, 5.112, 5.108], "r²SCAN": [5.171, 5.125, 5.121], "PBEsol": [5.147, 5.108, 5.103], "LDA": [5.1, 5.064, 5.056], "HSE06": [5.168, 5.122, 5.116]}, "share_of_Hf_and_Zr_with_eight_bonds_of_those_that_vacancies_allow": {"r²SCAN+rVV10": 0.36, "r²SCAN": 0.36, "PBEsol": 0.4, "LDA": 0.4, "HSE06": 0.31}, "what_explains_them_in_r²SCAN+rVV10": {"volume_per_cation_site_A3": 33.64, "density_g_per_cm3": 9.117, "by_element": {"Sr": {"coordination": 7.0, "bond_A": 2.477, "bader_charge_e": 1.6, "mean_born_charge_e": 2.6, "shift_against_O_pm_per_MV_per_cm": 1.79}, "Hf": {"coordination": 6.6, "bond_A": 2.132, "bader_charge_e": 2.73, "mean_born_charge_e": 5.2, "shift_against_O_pm_per_MV_per_cm": 1.43}, "Zr": {"coordination": 6.7, "bond_A": 2.15, "bader_charge_e": 2.69, "mean_born_charge_e": 5.28, "shift_against_O_pm_per_MV_per_cm": 2.43}, "O": {"coordination": 3.4, "bond_A": 2.143, "bader_charge_e": -1.37, "mean_born_charge_e": -2.61}}, "largest_shear_stress_that_the_held_shape_leaves_GPa": 1.0, "anions'_mean_tetragonal_shift_along_a_b_c_A": [0.21, 0.05, 0.08], "vacancies'_and_guest_anions'_sites": [{"what": "anion vacancy", "bonded_sites": ["Hf", "Sr", "Zr", "Zr"], "nearest_dopant_A": 2.1, "nearest_vacancy_A": 3.3}, {"what": "anion vacancy", "bonded_sites": ["Hf", "Hf", "Hf", "Sr"], "nearest_dopant_A": 2.1, "nearest_vacancy_A": 3.3}], "effective_polar_frequency_per_cm": 256, "ions'_part_of_the_permittivity_33": {"linear": 25.6, "between fields of ±1 MV/cm": 40.5}}}, "monoclinic (P2₁/c)": {"mean_static_permittivity": {"r²SCAN+rVV10": 18.0, "r²SCAN": 18.4, "PBEsol": 18.9, "LDA": 17.9, "HSE06": 17.8}, "static_permittivity's_principal_values": {"r²SCAN+rVV10": [15.1, 19.0, 19.8], "r²SCAN": [15.6, 19.6, 20.2], "PBEsol": [15.9, 20.1, 20.9], "LDA": [14.9, 18.9, 19.9], "HSE06": [15.4, 18.8, 19.3]}, "mean_optical_permittivity": {"r²SCAN+rVV10": 4.56, "r²SCAN": 4.52, "PBEsol": 4.92, "LDA": 4.95, "HSE06": 4.22}, "Hill_bulk_and_shear_moduli_GPa": {"r²SCAN+rVV10": [166, 92]}, "gap_eV": {"r²SCAN+rVV10": 4.18, "r²SCAN": 4.24, "PBEsol": 3.7, "LDA": 3.64, "HSE06": 5.36}, "lattice_constants_A": {"r²SCAN+rVV10": [5.281, 5.104, 5.231], "r²SCAN": [5.316, 5.131, 5.232], "PBEsol": [5.292, 5.113, 5.222], "LDA": [5.234, 5.064, 5.186], "HSE06": [5.323, 5.143, 5.221]}, "what_explains_them_in_r²SCAN+rVV10": {"angles_deg": [90.0, 90.0, 98.8], "volume_per_cation_site_A3": 34.84, "density_g_per_cm3": 8.805, "by_element": {"Sr": {"coordination": 5.6, "bond_A": 2.409, "bader_charge_e": 1.6, "mean_born_charge_e": 2.66, "shift_against_O_pm_per_MV_per_cm": 0.66}, "Hf": {"coordination": 6.6, "bond_A": 2.124, "bader_charge_e": 2.72, "mean_born_charge_e": 5.1, "shift_against_O_pm_per_MV_per_cm": 0.54}, "Zr": {"coordination": 6.3, "bond_A": 2.127, "bader_charge_e": 2.67, "mean_born_charge_e": 5.16, "shift_against_O_pm_per_MV_per_cm": 0.57}, "O": {"coordination": 3.3, "bond_A": 2.129, "bader_charge_e": -1.36, "mean_born_charge_e": -2.56}}, "largest_shear_stress_that_the_held_shape_leaves_GPa": 0.3, "vacancies'_and_guest_anions'_sites": [{"what": "anion vacancy", "bonded_sites": ["Hf", "Sr", "Zr"], "nearest_dopant_A": 2.1, "nearest_vacancy_A": 7.5}, {"what": "anion vacancy", "bonded_sites": ["Hf", "Sr", "Zr"], "nearest_dopant_A": 2.1, "nearest_vacancy_A": 7.5}], "effective_polar_frequency_per_cm": 335, "ions'_part_of_the_permittivity_33": {"linear": 14.4, "between fields of ±1 MV/cm": 14.4}}}}, "changes": {"from": "Hf0.75Zr0.25O2, stress-free", "the polar phase's mean static permittivity": {"r²SCAN+rVV10": 0.1, "r²SCAN": 0.2, "PBEsol": 0.1, "LDA": 0.1, "HSE06": 0.5, "methods_agree_on_the_sign": "too close to tell"}, "the polar phase's e33, in C/m²": {"r²SCAN+rVV10": 0.0, "r²SCAN": 0.04, "PBEsol": 0.05, "LDA": -0.01, "HSE06": 0.1, "methods_agree_on_the_sign": "too close to tell"}, "the polar phase's d33 with its plane clamped, in pm/V": {"r²SCAN+rVV10": -0.5, "r²SCAN": -0.33, "PBEsol": -0.33, "LDA": -0.49, "HSE06": -0.16, "methods_agree_on_the_sign": "yes"}, "the tetragonal phase's mean static permittivity": {"r²SCAN+rVV10": -40.4, "r²SCAN": -66.1, "PBEsol": -41.4, "LDA": -10.9, "HSE06": -42.4, "methods_agree_on_the_sign": "yes"}, "the monoclinic phase's mean static permittivity": {"r²SCAN+rVV10": 0.1, "r²SCAN": 0.2, "PBEsol": 0.1, "LDA": -0.1, "HSE06": 0.3, "methods_agree_on_the_sign": "too close to tell"}}, "r²SCAN+rVV10_structure_of_the_polar_phase": {"cell_A": [[10.533, 0.0, 0.0], [0.0, 10.063, 0.0], [0.0, 0.0, 10.203]], "fractional_positions": {"Sr": "0.9995 0.0129 0.9986; 0.7499 0.5111 0.7532", "Hf": "0.9820 0.9881 0.5026; 0.0192 0.7553 0.2489; 0.9802 0.4920 0.5014; 0.0110 0.2597 0.7432; 0.7670 0.9931 0.2539; 0.7428 0.7678 0.0197; 0.7344 0.7602 0.4938; 0.7669 0.4909 0.2493; 0.7310 0.2572 0.5025; 0.4839 0.9864 0.9971; 0.4994 0.7645 0.7392; 0.5155 0.7568 0.2485; 0.4911 0.4908 0.0039; 0.4861 0.4854 0.5017; 0.5169 0.2543 0.7495; 0.5171 0.2564 0.2503; 0.2577 0.9885 0.7533; 0.2650 0.9872 0.2517; 0.2358 0.7542 0.0004; 0.2303 0.7566 0.4979; 0.2693 0.4890 0.2483; 0.2529 0.2629 0.9884; 0.2344 0.2550 0.4974", "Zr": "0.0175 0.7547 0.7518; 0.9866 0.4827 0.9966; 0.0107 0.2667 0.2694; 0.7666 0.9837 0.7453; 0.7323 0.2546 0.0010; 0.4814 0.9919 0.4972; 0.2658 0.4891 0.7440", "O": "0.8545 0.8367 0.8691; 0.8815 0.8459 0.6221; 0.8692 0.8551 0.3764; 0.8778 0.8447 0.1351; 0.9523 0.5850 0.8239; 0.8222 0.5939 0.5421; 0.9376 0.5824 0.3088; 0.8113 0.5822 0.0543; 0.8818 0.3274 0.8850; 0.8822 0.3506 0.6206; 0.8645 0.3545 0.3785; 0.8862 0.3534 0.1321; 0.9314 0.0804 0.7768; 0.8085 0.0791 0.5517; 0.9383 0.0867 0.3117; 0.8052 0.0937 0.0821; 0.6123 0.8623 0.8768; 0.6270 0.8880 0.6255; 0.6141 0.8914 0.3746; 0.6314 0.8998 0.1280; 0.5774 0.6498 0.5827; 0.6848 0.6623 0.3124; 0.5725 0.6584 0.0716; 0.6077 0.3767 0.8841; 0.6210 0.3810 0.6196; 0.6189 0.3957 0.3740; 0.6348 0.3917 0.1284; 0.6751 0.1427 0.8262; 0.5664 0.1502 0.5748; 0.6793 0.1591 0.3230; 0.5543 0.1557 0.0735; 0.3646 0.8558 0.8728; 0.3747 0.8570 0.6219; 0.3656 0.8502 0.3726; 0.3878 0.8551 0.1215; 0.4638 0.5905 0.8236; 0.3266 0.5941 0.5721; 0.4342 0.5863 0.3182; 0.3193 0.5840 0.0700; 0.3709 0.3607 0.8694; 0.3812 0.3503 0.6218; 0.3673 0.3536 0.3728; 0.3872 0.3539 0.1231; 0.4224 0.0921 0.8262; 0.3125 0.0904 0.5748; 0.4295 0.0898 0.3214; 0.2980 0.0855 0.0695; 0.1248 0.8784 0.8699; 0.1304 0.8955 0.6226; 0.1159 0.8916 0.3770; 0.1436 0.8777 0.1334; 0.1987 0.6549 0.8200; 0.0733 0.6540 0.5723; 0.1859 0.6543 0.3232; 0.0739 0.6457 0.0753; 0.1262 0.3909 0.8741; 0.1344 0.3903 0.6244; 0.1197 0.3989 0.3761; 0.1331 0.3538 0.1214; 0.1675 0.1485 0.8383; 0.0647 0.1629 0.5567; 0.1811 0.1570 0.3161"}}, "notes_on_the_results": {"doubts": ["In every method the tetragonal cell has distorted with the cell's own period, and only 31 to 40% of the Hf and Zr that could have eight bonds keep them. That can halve its permittivity.", "The tetragonal phase's ions don't respond linearly to fields of ±1 MV/cm in r²SCAN+rVV10, so its linear values may hold only for much smaller ones."]}, "run_times": ["one phase's search with PET-MAD, and its r²SCAN+rVV10 relaxations in our DFT code, 6 runs (94 atoms): 1,290 to 4,574 s each on 8 vCPUs (Intel Xeon).", "r²SCAN+rVV10 relaxations and responses to fields and strains, for 3 phases, in our DFT code (94 atoms): 6,578 s on 16 vCPUs (Intel Xeon).", "the phases relaxed again in r²SCAN, in our DFT code, with steps from PET-MAD (94 atoms): 220 s on 8 vCPUs (Intel Xeon).", "r²SCAN relaxations and responses to fields and strains, for 3 phases, in our DFT code (94 atoms): 1,873 s on 16 vCPUs (AMD EPYC).", "the phases relaxed again in PBEsol, in our DFT code, with steps from PET-MAD (94 atoms): 187 s on 8 vCPUs (Intel Xeon).", "PBEsol relaxations and responses to fields and strains, for 3 phases, in our DFT code (94 atoms): 1,233 s on 16 vCPUs (AMD EPYC).", "the phases relaxed again in LDA, in our DFT code, with steps from PET-MAD (94 atoms): 203 s on 8 vCPUs (Intel Xeon).", "LDA relaxations and responses to fields and strains, for 3 phases, in our DFT code (94 atoms): 1,109 s on 16 vCPUs (AMD EPYC).", "HSE06 relaxations and responses to fields and strains, for 3 phases, in our DFT code (94 atoms): 497 s on one H100."]}